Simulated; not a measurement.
{"formula": "BaSrZnSe3", "space_group": "Pnma", "property": "electric field gradients and quadrupole couplings", "method": {"name": "r²SCAN+rVV10", "program": "dft", "known_error": "In our tests on 74 crystals, 83 quadrupole couplings of various elements lay typically 10% from the measured ones, and within 25% four times in five, though small ones can be far off."}, "notes": ["The gradients are for atoms at rest. Vzz is the tensor's principal value of largest size. A coupling is the size of eQVzz/h, for the isotope's tabulated quadrupole moment Q (Stone, IAEA, INDC(NDS)-0833, 2021). A site's number counts its element's sites in the structure's order.", "The remaining notes are on the crystal's structure and ground state.", "The gap in r²SCAN+rVV10 is typically 20 to 30% too narrow, by our tests."], "structure": {"cell": {"a": 8.94, "b": 4.248, "c": 17.632}, "sites": [["Ba", "4c", 0.2436, 0.25, 0.0415], ["Sr", "4c", 0.077, 0.25, 0.7826], ["Zn", "4c", 0.1355, 0.25, 0.363], ["Se", "4c", 0, 0.25, 0.6025], ["Se", "4c", 0.1852, 0.25, 0.2267], ["Se", "4c", 0.3821, 0.25, 0.4215]], "relaxed_in": "r²SCAN+rVV10", "starting_structure": "a calculated one from the Open Quantum Materials Database"}, "values": {"sites": {"Ba": {"Vzz_1e21_V_per_m2": -6.1, "asymmetry": 0.69, "isotope": "137Ba", "quadrupole_coupling_size_MHz": 34.8, "highest_NQR_line_MHz": 18.7}, "Sr": {"Vzz_1e21_V_per_m2": -1.96, "asymmetry": 0.72, "isotope": "87Sr", "quadrupole_coupling_size_MHz": 14.5, "highest_NQR_line_MHz": 2.31}, "Zn": {"Vzz_1e21_V_per_m2": -1.78, "asymmetry": 0.31, "Vzz_axis": "at 34° to its shortest bond (to Se)", "isotope": "67Zn", "quadrupole_coupling_size_MHz": 5.26, "highest_NQR_line_MHz": 1.55}, "Se1": {"Vzz_1e21_V_per_m2": 15.7, "asymmetry": 0.78}, "Se2": {"Vzz_1e21_V_per_m2": 12.2, "asymmetry": 0.11}, "Se3": {"Vzz_1e21_V_per_m2": 12.4, "asymmetry": 0.03}}}, "ground_state": {"method": "r²SCAN+rVV10", "program": "dft", "energy_above_hull_meV_per_atom": 16, "magnetic_order": "none"}, "run_times": {"this_property": ["r²SCAN+rVV10 single point with electric field gradients (24 atoms, 72 k-points): 27 s on 16 vCPUs (AMD EPYC)."]}}